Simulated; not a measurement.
{"formula": "Cr2MnZnN", "space_group": "Amm2", "property": "plasma frequency and Fermi velocity", "method": {"name": "r²SCAN", "program": "The DFT code and BoltzTraP2 26.3.1", "known_error": "In our tests on 28 metals, its plasma frequencies missed the measured ones by 13% in the median and were mostly too high, most of all in the magnets Fe and FeSn, at 1.7 and 2.6 times the measured."}, "notes": ["BoltzTraP2 interpolated the bands from 280 irreducible k-points. The sums over the Fermi surface are at 300 K, without spin–orbit coupling. The plasma frequency is Drude's, unscreened. All electrons are taken to have one mean free path λ, which isn't calculated. Correlations that make electrons heavier are left out.", "These are the figures of the magnetic order that is given, and can change much with that order.", "The remaining notes are on the crystal's structure and ground state.", "r²SCAN can give a metal moments that are too large, or that the real one lacks, and can choose the wrong order.", "r²SCAN's large moments on Cr made several metals' volumes over 5% too large in our tests.", "r²SCAN puts the magnetic metals Cr, Fe and Co too low in energy beside many of their compounds, so this crystal's energy above the hull may be too high."], "caution": "The crystal's structure or ground state is in some doubt; see the notes after the results.", "structure": {"cell": {"a": 3.957, "b": 5.778, "c": 5.484}, "sites": [["Cr", "4d", 0, 0.2482, 0], ["Mn", "2b", 0.5, 0, 0.2237], ["Zn", "2b", 0.5, 0, 0.735], ["N", "2a", 0, 0, 0.2525]], "relaxed_in": "r²SCAN", "starting_structure": "a calculated one from the Alexandria database"}, "values": {"plasma_frequency_eV": 1.67, "rms_fermi_velocity_1e5_m_per_s": 2.76, "resistivity_times_mean_free_path_1e-16_ohm_m2": 50.9, "lowest_plasma_frequency_eV": 1.46, "highest_plasma_frequency_eV": 1.78, "resistivity_times_mean_free_path_along_best_axis_1e-16_ohm_m2": 45.9, "resistivity_times_mean_free_path_along_worst_axis_1e-16_ohm_m2": 58.9}, "ground_state": {"method": "r²SCAN", "program": "dft", "energy_above_hull_meV_per_atom": 48, "magnetic_order": "antiferromagnetic"}, "notes_on_the_results": {"notes": ["The plasma frequency is 1.78 eV along b, 1.75 along a and 1.46 along c, with a root mean square of 1.67. On their own k-mesh, these sums have 0.18 states per eV and atom at the Fermi level.", "The resistivity times λ is 45.9 × 10⁻¹⁶ Ω m² along b, 49.6 along a and 58.9 along c, with a harmonic mean of 50.9.", "The remaining notes are on the crystal's structure and ground state.", "The crystal's relaxation began in space group P4/mmm with 5 atoms in the primitive cell, and didn't keep that symmetry.", "The ground state's bands, in r²SCAN, touch or overlap only slightly, and that functional can close a real gap."]}, "run_times": {"this_property": ["r²SCAN single point with band energies, 3 runs (10 atoms, 768 k-points, spin-polarised): from 21 s (bands at 112 k-points) to 42 s (bands at 320 k-points) on 16 vCPUs (AMD EPYC), summing to 1.7 min.", "BoltzTraP2, band interpolation and Boltzmann transport, 2 runs (10 atoms, 8 bands): 4 s (112 irreducible k-points) and 4 s (280 irreducible k-points) on 4 vCPUs (AMD EPYC).", "Together these used 27 vCPU-minutes."]}}